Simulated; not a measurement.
{"fragment": "Al(CH3CH(CH2)CH3)2(iPr-amd)", "formula": "AlC16H35N2", "abbreviations": {"CH3CH(CH2)CH3": "isobutyl, C4H9", "iPr-amd": "N,N'-diisopropylacetamidinate, C8H17N2"}, "face": "NiAl(100)", "about": "Part of a network of reactions for the thermal atomic layer deposition of NiAl on itself. The slab was cut from the crystal at rev-vdW-DF2's lattice (a = 2.881 Å), and is 8.6 Å thick, with its lowest 57% of atoms held and Al outermost. In rev-vdW-DF2 its surface energy is 26% above that of the lowest face that was tried, (110), at chemical potentials midway between those of the film's equilibria with its two neighbouring solids. In rev-vdW-DF2's tests of this slab with Cl, CO and an adatom, a finer k-mesh than the energies' moved an energy of adsorption by up to 0.02 eV (1.4%), a wider cell (where the site was the same) by 0.007 eV (0.4%), and more held layers by 0.03 eV (1.9%), where the percentages are of those energies' mean size.", "method": "Plane-wave PAW DFT. rev-vdW-DF2 made the structures and vibrations, from starts that learned potentials proposed, and r²SCAN+rVV10, optB88-vdW and RPBE are single points on those structures. optB88-vdW is close kin to rev-vdW-DF2, so their agreement shows little, and RPBE has no dispersion, so it binds large fragments too weakly. A star marks what is adsorbed. Each fragment is alone in its cell on a clean face, where a film that grows is crowded and rough. Energies are electronic, with no zero-point energy unless they say so. The slab is Al72Ni54, with its lowest 72 atoms held, in a cell of 1.49 nm² by 30 Å, with a dipole correction. Its k-mesh is 2×2 shifted for structures and 3×3 shifted for energies, which are extrapolated from a Gaussian smearing of 0.2 eV. Each energy had a search for lower electronic states. rev-vdW-DF2's also tested for a magnet, and the other methods have spin only where it found one. Free molecules and solids were relaxed in rev-vdW-DF2 too, in cells and meshes of their own, and each method has one cutoff for them and the slab. Atoms count as bonded within 1.22 times the sum of their covalent radii plus 0.1 Å, and hollows of different stacking aren't told apart. Wavenumbers are with the slab held still, so by the reduced mass the stretch of a bond to one of its atoms is too low, by up to about half where that atom is much the lighter.", "search": "The learned potential PET-MAD relaxed 112 starts, which were made by docking it at random sites. It then tried 96 changes to the lowest. Another learned potential relaxed 144 more starts. DFT relaxed 5 of the proposed structures. Its state came from none of those searches' starts, but from a second search or a saddle's descent.", "known_errors": ["Against 9 binding energies of H, O and small molecules on Ru, Rh and Ir, derived from measurements, the mean absolute error was 0.33 eV (29% of the mean size) in rev-vdW-DF2, 0.49 (43%) in r²SCAN+rVV10, 0.33 (29%) in optB88-vdW and 0.29 (25%) in RPBE. In rev-vdW-DF2, all of them were too strong. RPBE's error is mostly that of NH₃ and two alkanes, which it binds too weakly or not at all. In rev-vdW-DF2, 7 differences between them of over 0.2 eV (0.61 on average) were 25% off, and 100% had the right sign. So rev-vdW-DF2 missed our pass mark (0.2 eV and 25%, with differences under 50% off and 85% right in sign). Trends between faces are barely tested. No measured case had a halogen, a precursor or a large ligand, or was on Mo or a compound.", "In all 26 whole reactions that were checked against tabulated enthalpies (of metal halides, carbonyls and RuO₄), all four methods put the way from the gaseous precursor to the film too far uphill, by a mean 1.6 to 1.9 eV a molecule (47% to 57% of the mean size). Their spread doesn't show this error, and how it's shared among the steps is unknown.", "A random 75 early fragments were searched again, about three times as hard and from another seed. In rev-vdW-DF2 that found a state over 0.1 eV lower (3% of a mean formation energy) in 6 of them, by at most 0.8 eV. The larger ones among them had had about 50 to 65 starts on PET-MAD, where later ones have 112."], "first_starts_that_became_something_else_on_PET-MAD": {"Al(CH3CH(CH2)CH3)(iPr-amd)* + CH3CH(CH2)CH3*": 24, "Al(CH3CH(CH2)CH3)2* + iPr-amd*": 2, "Al(CH3CH(CH2)CH3)* + iPr-amd* + CH3CH(CH2)CH3*": 1, "Al(CH3CH(CH3)NCCH3)(CH3CH(CH2)CH3)2* + CH3CH(CH3)N*": 1}, "adsorption_energy_eV": {"reaction": "Al(CH3CH(CH2)CH3)2(iPr-amd)(g) → Al(CH3CH(CH2)CH3)2(iPr-amd)*", "rev-vdW-DF2": -2.06, "r²SCAN+rVV10": -2.28, "optB88-vdW": -2.22, "RPBE": 1.07, "range": "3.35 eV, 176% of their mean size (0.22 eV without RPBE)", "signs": "differ, but only by RPBE's"}, "formation_energy_eV": {"reaction": "Al(solid) + 16 CH4(g) + 2 NH3(g) → Al(CH3CH(CH2)CH3)2(iPr-amd)* + 17.5 H2(g)", "rev-vdW-DF2": 8.44, "r²SCAN+rVV10": 9.73, "optB88-vdW": 7.9, "RPBE": 14.88, "range": "6.98 eV, 68% of their mean size (1.83 eV without RPBE)", "signs": "agree"}, "desorption": {"about": "Whole, by detailed balance with an ideal gas, assuming that every collision sticks with no barrier, on 15 sites a nm². It may react sooner. The adsorbate's atoms vibrate harmonically on a rigid slab, with imaginary modes and those under 50 cm⁻¹ raised to that, which understates the entropy of what is loosely bound.", "°C": [200, 300, 400], "rev-vdW-DF2_zero_point_change_on_adsorbing_eV": -0.01, "free_energy_of_adsorption_at_10_Pa_eV": {"rev-vdW-DF2": [-0.27, 0.11, 0.48], "r²SCAN+rVV10": [-0.49, -0.12, 0.26], "optB88-vdW": [-0.44, -0.06, 0.31]}, "log10_rate_constant_per_s": {"rev-vdW-DF2": [0.8, 4.6, 7.2], "r²SCAN+rVV10": [-1.6, 2.6, 5.5], "optB88-vdW": [-1.0, 3.1, 6.0], "range": [2.4, 2.0, 1.7]}, "unbound_at_this_structure_or_too_weakly_bound_for_a_rate_in": ["RPBE"]}, "in_rev-vdW-DF2": {"bonded": "Al to 2 Al; C to 1 Al (×2); N to 2 Al; N to 1 Al", "bonds_to_the_slab_Å": {"Al1–Al(s)": [2.69, 2.82], "C2–Al(s)": [2.47], "C32–Al(s)": [2.14], "N33–Al(s)": [2.02, 2.12], "N44–Al(s)": [2.02]}, "own_bonds_Å": {"Al1–C2": 2.12, "C2–C5": 1.56, "C5–C7": 1.53, "C5–C11": 1.53, "Al1–C15": 2.04, "C15–C18": 1.55, "C18–C20": 1.53, "C18–C24": 1.53, "C28–C32": 1.53, "C32–N33": 1.55, "N33–C34": 1.52, "C34–C36": 1.53, "C34–C40": 1.53, "Al1–N44": 2.11, "C32–N44": 1.53, "N44–C45": 1.53, "C45–C47": 1.53, "C45–C51": 1.53}, "bader_charge_e": -2.34, "bader_charges_e": {"Al1": 1.77, "C2": -0.76, "C5": 0.09, "C7": 0.01, "C11": 0.02, "C15": -0.63, "C18": 0.07, "C20": 0.03, "C24": 0.01, "C28": 0.01, "C32": -0.06, "N33": -1.41, "C34": 0.3, "C36": 0.0, "C40": -0.01, "N44": -1.43, "C45": 0.28, "C47": 0.01, "C51": 0.01}, "work_function_eV": {"clean": 4.24, "with_it": 3.46}, "largest_move_of_a_slab_atom_Å": 0.26, "wavenumbers_cm-1": "37 49 57 69 78 85 89 99 103 108 117 130 137 152 164 182 183 196 202 211 223 232 236 247 253 256 263 270 279 285 289 298 316 322 347 358 363 375 384 398 401 420 427 428 462 514 519 560 591 593 604 630 657 709 735 787 802 806 821 890 894 896 901 907 910 913 916 926 934 936 940 1009 1018 1024 1040 1049 1054 1055 1085 1095 1106 1114 1135 1143 1144 1150 1153 1171 1192 1249 1287 1290 1294 1301 1311 1313 1318 1336 1337 1341 1344 1345 1356 1358 1360 1363 1366 1368 1397 1410 1416 1417 1423 1425 1426 1430 1432 1436 1438 1440 1443 1444 1446 1447 1448 1451 1454 2727 2806 2887 2899 2899 2902 2905 2909 2917 2921 2922 2930 2932 2945 2950 2955 2962 2967 2967 2968 2971 2972 2978 2979 2981 2983 2988 2990 2999 3005 3011 3039 3042 3056 3058", "poses_and_their_eV_above_it_on_the_structures_mesh": [["Al to 2 Al; C to 1 Al (×2); N to 2 Al; N to 1 Al", 0.0], ["C to 1 Al; N to 1 Al (×2)", 0.34], ["C to 1 Al; N to 1 Al (×2)", 0.36], ["Al to 2 Al; C to 1 Al; N to 1 Al (×2)", 0.53]], "structure_Å": "Al1 0.00 0.00 2.25; C2 -0.57 2.03 2.42; H3 -0.40 2.85 1.67; H4 -1.66 2.05 2.53; C5 0.07 2.67 3.69; H6 -0.02 1.95 4.52; C7 1.55 2.99 3.49; H8 2.00 3.37 4.42; H9 1.67 3.79 2.73; H10 2.13 2.12 3.16; C11 -0.70 3.94 4.08; H12 -1.77 3.72 4.26; H13 -0.28 4.39 4.99; H14 -0.64 4.68 3.27; C15 1.06 -0.56 3.90; H16 1.30 0.34 4.49; H17 0.39 -1.15 4.55; C18 2.37 -1.35 3.68; H19 2.30 -1.93 2.73; C20 2.62 -2.37 4.79; H21 2.71 -1.87 5.77; H22 3.54 -2.95 4.61; H23 1.79 -3.09 4.87; C24 3.57 -0.42 3.54; H25 4.49 -0.98 3.33; H26 3.72 0.16 4.47; H27 3.43 0.30 2.72; C28 -0.77 -3.04 2.84; H29 -0.52 -4.07 2.53; H30 0.19 -2.51 2.90; H31 -1.18 -3.08 3.86; C32 -1.66 -2.39 1.78; N33 -2.94 -3.24 1.55; C34 -3.51 -3.84 2.83; H35 -3.20 -3.17 3.65; C36 -2.98 -5.24 3.16; H37 -3.39 -5.56 4.14; H38 -1.89 -5.30 3.21; H39 -3.33 -5.97 2.41; C40 -5.04 -3.91 2.87; H41 -5.54 -3.02 2.47; H42 -5.41 -4.79 2.31; H43 -5.38 -4.03 3.91; N44 -1.89 -0.90 1.98; C45 -2.82 -0.30 3.05; H46 -2.87 0.76 2.72; C47 -2.26 -0.30 4.47; H48 -1.29 0.21 4.56; H49 -2.13 -1.32 4.86; H50 -2.97 0.22 5.14; C51 -4.28 -0.75 3.12; H52 -4.71 -0.95 2.13; H53 -4.42 -1.62 3.76; H54 -4.87 0.07 3.55; Al(s) -0.34 1.65 -0.01; Al(s) 1.54 -0.38 0.08; Al(s) -0.49 -2.42 -0.01; Al(s) -4.26 -2.49 0.07; Al(s) -2.46 -4.43 0.00; Al(s) -2.38 -0.37 0.09"}, "run_times": ["a search for a fragment's poses with the learned potential PET-MAD (180 atoms): 2,648 s on 16 vCPUs (Intel Xeon).", "relaxations with a learned potential, and not DFT (180 atoms): 57 s on one shared H100.", "rev-vdW-DF2 relaxation of a slab, 6 runs (126 to 180 atoms): 69 to 1,896 s each on 16 vCPUs (AMD EPYC, Intel Xeon).", "rev-vdW-DF2 single point on a slab, with a search for lower electronic states, 3 runs (126 to 180 atoms): 56 to 1,028 s each on 16 vCPUs (AMD EPYC, Intel Xeon).", "r²SCAN+rVV10 single point on a slab, with a search for lower electronic states, 2 runs (126 to 180 atoms): 351 to 362 s each on 16 vCPUs (AMD EPYC).", "optB88-vdW single point on a slab, with a search for lower electronic states, 2 runs (126 to 180 atoms): 204 to 435 s each on 16 vCPUs (Intel Xeon).", "RPBE single point on a slab, with a search for lower electronic states, 2 runs (126 to 180 atoms): 76 to 85 s each on 16 vCPUs (AMD EPYC).", "rev-vdW-DF2 force constants of an adsorbate by finite differences in the DFT code, 9 runs (180 atoms): 841 to 1,853 s each on 16 vCPUs (AMD EPYC, Intel Xeon)."]}